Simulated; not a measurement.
{"formula": "C9H21Cl2N3OPt", "space_group": "P-1", "property": "Bader charges", "method": {"name": "r²SCAN+rVV10, with Bader's analysis of the density", "program": "our DFT code", "known_error": "In our tests on over 100 crystals, our DFT code's and VASP's mean charges of an element differed by 0.01 e in the median, and by about 0.3 e at most, in perchlorates, where our DFT code's match a calculation with all the electrons."}, "notes": ["Sites are numbered by element in the order of the structure's list, and are given only where an element's atoms differ by 0.05 e or more.", "A Bader charge is not an oxidation state: in a salt it's usually smaller, and in an alloy it also counts how the atoms share the space.", "Our own script averages the atoms' charges, and gives any maximum of the density on a bond between two like atoms of a non-metal or metalloid to those atoms.", "The values leave out spin–orbit coupling.", "The remaining notes are on the crystal's structure and ground state.", "In a crystal of molecules, the gap in r²SCAN+rVV10 was typically 35 to 45% narrower than by G₀W₀ in our tests.", "With spin–orbit coupling a gap in r²SCAN+rVV10 is usually too narrow, so it needn't be nearer the real one than the gap without."], "values": {"mean_charges_e": {"N": -1.14, "H": 0.11, "Pt": 0.62, "C": 0.32, "O": -1.25, "Cl": -0.58}, "charges_of_unlike_sites_e": {"N1": -1.07, "N2": -1.05, "N3": -1.31, "H1": 0.03, "H2": 0.02, "H3": 0.0, "H4": 0.06, "H5": 0.03, "H6": 0.48, "H7": 0.43, "H8": 0.05, "H9": 0.05, "H10": 0.01, "H11": 0.44, "H12": 0.04, "H13": 0.03, "H14": 0.06, "H15": 0.08, "H16": 0.43, "H17": 0.02, "H18": 0.01, "H19": 0.04, "H20": 0.01, "H21": 0.08, "C1": 0.33, "C2": 0.01, "C3": -0.01, "C4": 0.0, "C5": 0.33, "C6": 0.33, "C7": 0.33, "C8": 0.01, "C9": 1.5}, "mean_basin_volumes_Å3": {"N": 10.9, "H": 5.9, "Pt": 20.2, "C": 7.9, "O": 18.1, "Cl": 31.1}}, "structure": {"cell": {"a": 7.468, "b": 8.198, "c": 11.813, "alpha": 69.81, "beta": 83.62, "gamma": 85.17}, "sites": [["N", "2i", 0.0938, 0.2313, 0.3164], ["N", "2i", 0.2706, 0.8103, 0.5528], ["N", "2i", 0.3892, 0.8821, 0.9403], ["H", "2i", 0.034, 0.6118, 0.5279], ["H", "2i", 0.0443, 0.455, 0.0946], ["H", "2i", 0.0601, 0.3714, 0.8627], ["H", "2i", 0.1058, 0.4113, 0.6315], ["H", "2i", 0.1578, 0.4882, 0.2758], ["H", "2i", 0.1813, 0.2174, 0.2457], ["H", "2i", 0.1685, 0.2018, 0.3893], ["H", "2i", 0.2597, 1.0972, 0.9782], ["H", "2i", 0.1246, -0.0136, 0.9156], ["H", "2i", 0.221, 0.7209, 0.8177], ["H", "2i", 0.2346, 0.8421, 0.4661], ["H", "2i", 0.2189, 0.7131, 0.0717], ["H", "2i", 0.2928, 0.5167, 0.9167], ["H", "2i", 0.2944, 0.1187, 0.8214], ["H", "2i", 0.4464, 0.6327, 0.0581], ["H", "2i", 0.3974, 0.854, 0.5441], ["H", "2i", 0.3672, 0.571, 0.5412], ["H", "2i", 0.3907, 0.4124, 0.7478], ["H", "2i", 0.3875, 0.7923, 0.1297], ["H", "2i", 0.4894, 0.6114, 0.7192], ["H", "2i", 0.475, 0.0244, 0.2268], ["Pt", "2i", 0.0953, 0.9529, 0.6319], ["C", "2i", 0.035, 0.4187, 0.2842], ["C", "2i", 0.0484, 0.5137, 0.8365], ["C", "2i", 0.0922, 0.5511, 0.6146], ["C", "2i", 0.2345, 0.5816, 0.8305], ["C", "2i", 0.2601, 0.0298, 0.9127], ["C", "2i", 0.2791, 0.6171, 0.6058], ["C", "2i", 0.3599, 0.7467, 0.0569], ["C", "2i", 0.3603, 0.5522, 0.7273], ["C", "2i", 0.4775, 0.1346, 0.1409], ["O", "2i", 0.3659, 0.2593, 0.1236], ["Cl", "2i", 0.109, 0.8789, 0.2855], ["Cl", "2i", 0.3108, 0.1653, 0.5671]], "relaxed_in": "r²SCAN+rVV10", "starting_structure": "a measured one from the Crystallography Open Database"}, "ground_state": {"method": "r²SCAN+rVV10", "program": "our DFT code", "energy_above_hull_meV_per_atom": 121, "magnetic_order": "none"}, "notes_on_the_results": {"notes": ["The basins leave out 3% of the cell, where the density is under 0.001 electrons per bohr³.", "The remaining notes are on the crystal's structure and ground state.", "Its volume ends 7% smaller than in the measured structure from which it began. The calculation leaves out thermal and zero-point expansion."]}, "run_times": {"this_property": ["Our DFT code, r²SCAN+rVV10 single point with Bader charges (74 atoms, 72 k-points): 40 s on 16 vCPUs (AMD EPYC)."]}}